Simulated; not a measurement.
{"series": "dissociative adsorption, as the site changes (reaction: Si₃H₈(g) → SiH(SiH₃)₂* + H*; crystal: Si; face: (001)-2×1; cover of the other sites: none; site's atoms: Ge and Ge)", "what_changes": "the site", "about": "These values are gathered from the members' own records, and the series may have further members that aren't given here. A pair of members is compared in the methods that have both. The methods disagree on it if two put it in opposite orders, each by more than any stated margin, and it's otherwise too close to tell if one is within that margin. Signs are counted likewise. A percentage is null where the mean size is within the margin. Agreement between methods doesn't show that they're right.", "quantities": [{"quantity": "the barrier from the lowest earlier minimum on the surface to the saddle, in eV", "methods_and_checks": ["Plane-wave PAW DFT on slabs in the DFT code, with no zero-point terms. A learned potential proposed the structures, r²SCAN+rVV10 converged them, and any other method is a single point on those. This sort of step missed our check against measurements. Against 3 measured activation energies of hydrides' and HCl's sticking on Si(001) and Ge(001), with zero-point terms added and the lowest of our mechanisms for each, r²SCAN+rVV10 was off by 0.33 eV on average (98% of their mean size), and too low in each. On the same structures the error was 0.26 eV (77%) in HSE06-D3(BJ), 0.21 eV (62%) in rev-vdW-DF2, 0.19 eV (57%) in RPBE. An apparent activation energy of sticking is only a rough measure of the saddle's energy from the gas. RPBE has no dispersion term, so can put a state that dispersion binds, as it does a large adsorbed molecule, far too high. The methods' agreement is therefore also counted without it."], "members": [{"member": "at neighbouring atoms of two dimers in one row (bare Ge and bare Ge)", "note": "Its own record lists a doubt.", "r²SCAN+rVV10": 0.54, "HSE06-D3(BJ)": 0.61, "rev-vdW-DF2": 0.52, "RPBE": 0.56}, {"member": "at the two atoms of one dimer (bare Ge and bare Ge)", "r²SCAN+rVV10": 0.4, "HSE06-D3(BJ)": 0.55, "rev-vdW-DF2": 0.56, "RPBE": 0.47}], "agreement": {"margin": 0.03, "all methods but RPBE": {"on_each_member's_sign": {"agree": 2, "disagree": 0}, "on_each_pair's_order": {"agree": 0, "disagree": 1}}, "all methods": {"on_each_member's_sign": {"agree": 2, "disagree": 0}, "on_each_pair's_order": {"agree": 0, "disagree": 1}}, "HSE06-D3(BJ) against r²SCAN+rVV10": {"on_each_member's_sign": {"agree": 2, "disagree": 0}, "on_each_pair's_order": {"agree": 1, "disagree": 0}, "mean_difference": 0.11, "mean_absolute_difference_as_percent_of_the_mean_size": 23.4, "mean_absolute_difference_in_changes_between_members_as_percent_of_their_mean_size": 57.1}, "rev-vdW-DF2 against r²SCAN+rVV10": {"on_each_member's_sign": {"agree": 2, "disagree": 0}, "on_each_pair's_order": {"agree": 0, "disagree": 1}, "mean_difference": 0.07, "mean_absolute_difference_as_percent_of_the_mean_size": 19.1, "mean_absolute_difference_in_changes_between_members_as_percent_of_their_mean_size": 128.6}, "RPBE against r²SCAN+rVV10": {"on_each_member's_sign": {"agree": 2, "disagree": 0}, "on_each_pair's_order": {"agree": 1, "disagree": 0}, "mean_difference": 0.045, "mean_absolute_difference_as_percent_of_the_mean_size": 9.6, "mean_absolute_difference_in_changes_between_members_as_percent_of_their_mean_size": 35.7}}}, {"quantity": "the largest rise on the whole way from the reactants to the products, any desorption included, in eV", "methods_and_checks": ["Plane-wave PAW DFT on slabs in the DFT code, with no zero-point terms. A learned potential proposed the structures, r²SCAN+rVV10 converged them, and any other method is a single point on those. This sort of step missed our check against measurements. Against 3 measured activation energies of hydrides' and HCl's sticking on Si(001) and Ge(001), with zero-point terms added and the lowest of our mechanisms for each, r²SCAN+rVV10 was off by 0.33 eV on average (98% of their mean size), and too low in each. On the same structures the error was 0.26 eV (77%) in HSE06-D3(BJ), 0.21 eV (62%) in rev-vdW-DF2, 0.19 eV (57%) in RPBE. An apparent activation energy of sticking is only a rough measure of the saddle's energy from the gas. RPBE has no dispersion term, so can put a state that dispersion binds, as it does a large adsorbed molecule, far too high. The methods' agreement is therefore also counted without it."], "members": [{"member": "at neighbouring atoms of two dimers in one row (bare Ge and bare Ge)", "note": "Its own record lists a doubt.", "r²SCAN+rVV10": 0.54, "HSE06-D3(BJ)": 0.61, "rev-vdW-DF2": 0.52, "RPBE": 0.79}, {"member": "at the two atoms of one dimer (bare Ge and bare Ge)", "r²SCAN+rVV10": 0.4, "HSE06-D3(BJ)": 0.55, "rev-vdW-DF2": 0.56, "RPBE": 0.68}], "agreement": {"margin": 0.03, "all methods but RPBE": {"on_each_member's_sign": {"agree": 2, "disagree": 0}, "on_each_pair's_order": {"agree": 0, "disagree": 1}}, "all methods": {"on_each_member's_sign": {"agree": 2, "disagree": 0}, "on_each_pair's_order": {"agree": 0, "disagree": 1}}, "HSE06-D3(BJ) against r²SCAN+rVV10": {"on_each_member's_sign": {"agree": 2, "disagree": 0}, "on_each_pair's_order": {"agree": 1, "disagree": 0}, "mean_difference": 0.11, "mean_absolute_difference_as_percent_of_the_mean_size": 23.4, "mean_absolute_difference_in_changes_between_members_as_percent_of_their_mean_size": 57.1}, "rev-vdW-DF2 against r²SCAN+rVV10": {"on_each_member's_sign": {"agree": 2, "disagree": 0}, "on_each_pair's_order": {"agree": 0, "disagree": 1}, "mean_difference": 0.07, "mean_absolute_difference_as_percent_of_the_mean_size": 19.1, "mean_absolute_difference_in_changes_between_members_as_percent_of_their_mean_size": 128.6}, "RPBE against r²SCAN+rVV10": {"on_each_member's_sign": {"agree": 2, "disagree": 0}, "on_each_pair's_order": {"agree": 1, "disagree": 0}, "mean_difference": 0.265, "mean_absolute_difference_as_percent_of_the_mean_size": 56.4, "mean_absolute_difference_in_changes_between_members_as_percent_of_their_mean_size": 21.4}}}, {"quantity": "the saddle's energy from the gas, in eV", "methods_and_checks": ["Plane-wave PAW DFT on slabs in the DFT code, with no zero-point terms. A learned potential proposed the structures, r²SCAN+rVV10 converged them, and any other method is a single point on those. This sort of step missed our check against measurements. Against 3 measured activation energies of hydrides' and HCl's sticking on Si(001) and Ge(001), with zero-point terms added and the lowest of our mechanisms for each, r²SCAN+rVV10 was off by 0.33 eV on average (98% of their mean size), and too low in each. On the same structures the error was 0.26 eV (77%) in HSE06-D3(BJ), 0.21 eV (62%) in rev-vdW-DF2, 0.19 eV (57%) in RPBE. An apparent activation energy of sticking is only a rough measure of the saddle's energy from the gas. RPBE has no dispersion term, so can put a state that dispersion binds, as it does a large adsorbed molecule, far too high. The methods' agreement is therefore also counted without it."], "members": [{"member": "at neighbouring atoms of two dimers in one row (bare Ge and bare Ge)", "note": "Its own record lists a doubt.", "r²SCAN+rVV10": -0.17, "HSE06-D3(BJ)": -0.36, "rev-vdW-DF2": -0.15, "RPBE": 0.79}, {"member": "at the two atoms of one dimer (bare Ge and bare Ge)", "r²SCAN+rVV10": -0.37, "HSE06-D3(BJ)": -0.49, "rev-vdW-DF2": -0.2, "RPBE": 0.68}], "agreement": {"margin": 0.03, "all methods but RPBE": {"on_each_member's_sign": {"agree": 2, "disagree": 0}, "on_each_pair's_order": {"agree": 1, "disagree": 0}}, "all methods": {"on_each_member's_sign": {"agree": 0, "disagree": 2}, "on_each_pair's_order": {"agree": 1, "disagree": 0}}, "HSE06-D3(BJ) against r²SCAN+rVV10": {"on_each_member's_sign": {"agree": 2, "disagree": 0}, "on_each_pair's_order": {"agree": 1, "disagree": 0}, "mean_difference": -0.155, "mean_absolute_difference_as_percent_of_the_mean_size": 57.4, "mean_absolute_difference_in_changes_between_members_as_percent_of_their_mean_size": 35.0}, "rev-vdW-DF2 against r²SCAN+rVV10": {"on_each_member's_sign": {"agree": 2, "disagree": 0}, "on_each_pair's_order": {"agree": 1, "disagree": 0}, "mean_difference": 0.095, "mean_absolute_difference_as_percent_of_the_mean_size": 35.2, "mean_absolute_difference_in_changes_between_members_as_percent_of_their_mean_size": 75.0}, "RPBE against r²SCAN+rVV10": {"on_each_member's_sign": {"agree": 0, "disagree": 2}, "on_each_pair's_order": {"agree": 1, "disagree": 0}, "mean_difference": 1.01, "mean_absolute_difference_as_percent_of_the_mean_size": 372.2, "mean_absolute_difference_in_changes_between_members_as_percent_of_their_mean_size": 45.0}}}, {"quantity": "the adsorption energy, in eV", "methods_and_checks": ["Plane-wave PAW DFT on slabs in the DFT code, with no zero-point terms. A learned potential proposed the structures, r²SCAN+rVV10 converged them, and any other method is a single point on those. This sort of step missed our check against measurements. Against 3 measured activation energies of hydrides' and HCl's sticking on Si(001) and Ge(001), with zero-point terms added and the lowest of our mechanisms for each, r²SCAN+rVV10 was off by 0.33 eV on average (98% of their mean size), and too low in each. On the same structures the error was 0.26 eV (77%) in HSE06-D3(BJ), 0.21 eV (62%) in rev-vdW-DF2, 0.19 eV (57%) in RPBE. An apparent activation energy of sticking is only a rough measure of the saddle's energy from the gas. RPBE has no dispersion term, so can put a state that dispersion binds, as it does a large adsorbed molecule, far too high. The methods' agreement is therefore also counted without it."], "members": [{"member": "at neighbouring atoms of two dimers in one row (bare Ge and bare Ge)", "note": "Its own record lists a doubt.", "r²SCAN+rVV10": -0.71, "HSE06-D3(BJ)": -0.96, "rev-vdW-DF2": -0.67, "RPBE": 0.22}, {"member": "at the two atoms of one dimer (bare Ge and bare Ge)", "r²SCAN+rVV10": -0.76, "HSE06-D3(BJ)": -1.04, "rev-vdW-DF2": -0.76, "RPBE": 0.2}], "agreement": {"margin": 0.03, "all methods but RPBE": {"on_each_member's_sign": {"agree": 2, "disagree": 0}, "on_each_pair's_order": {"agree": 1, "disagree": 0}}, "all methods": {"on_each_member's_sign": {"agree": 0, "disagree": 2}, "on_each_pair's_order": {"agree": 0, "disagree": 0, "too_close_to_tell": 1}}, "HSE06-D3(BJ) against r²SCAN+rVV10": {"on_each_member's_sign": {"agree": 2, "disagree": 0}, "on_each_pair's_order": {"agree": 1, "disagree": 0}, "mean_difference": -0.265, "mean_absolute_difference_as_percent_of_the_mean_size": 36.1, "mean_absolute_difference_in_changes_between_members_as_percent_of_their_mean_size": 60.0}, "rev-vdW-DF2 against r²SCAN+rVV10": {"on_each_member's_sign": {"agree": 2, "disagree": 0}, "on_each_pair's_order": {"agree": 1, "disagree": 0}, "mean_difference": 0.02, "mean_absolute_difference_as_percent_of_the_mean_size": 2.7, "mean_absolute_difference_in_changes_between_members_as_percent_of_their_mean_size": 80.0}, "RPBE against r²SCAN+rVV10": {"on_each_member's_sign": {"agree": 0, "disagree": 2}, "on_each_pair's_order": {"agree": 0, "disagree": 0, "too_close_to_tell": 1}, "mean_difference": 0.945, "mean_absolute_difference_as_percent_of_the_mean_size": 128.6, "mean_absolute_difference_in_changes_between_members_as_percent_of_their_mean_size": 60.0}}}, {"quantity": "the reaction energy, in eV", "methods_and_checks": ["Plane-wave PAW DFT on slabs in the DFT code, with no zero-point terms. A learned potential proposed the structures, r²SCAN+rVV10 converged them, and any other method is a single point on those. This sort of step missed our check against measurements. Against 3 measured activation energies of hydrides' and HCl's sticking on Si(001) and Ge(001), with zero-point terms added and the lowest of our mechanisms for each, r²SCAN+rVV10 was off by 0.33 eV on average (98% of their mean size), and too low in each. On the same structures the error was 0.26 eV (77%) in HSE06-D3(BJ), 0.21 eV (62%) in rev-vdW-DF2, 0.19 eV (57%) in RPBE. An apparent activation energy of sticking is only a rough measure of the saddle's energy from the gas. RPBE has no dispersion term, so can put a state that dispersion binds, as it does a large adsorbed molecule, far too high. The methods' agreement is therefore also counted without it."], "members": [{"member": "at neighbouring atoms of two dimers in one row (bare Ge and bare Ge)", "note": "Its own record lists a doubt. In RPBE another of its products lies lower.", "r²SCAN+rVV10": -2.09, "HSE06-D3(BJ)": -2.34, "rev-vdW-DF2": -1.6, "RPBE": -0.52}, {"member": "at the two atoms of one dimer (bare Ge and bare Ge)", "r²SCAN+rVV10": -2.19, "HSE06-D3(BJ)": -2.48, "rev-vdW-DF2": -1.87, "RPBE": -0.79}], "agreement": {"margin": 0.03, "all methods but RPBE": {"on_each_member's_sign": {"agree": 2, "disagree": 0}, "on_each_pair's_order": {"agree": 1, "disagree": 0}}, "all methods": {"on_each_member's_sign": {"agree": 2, "disagree": 0}, "on_each_pair's_order": {"agree": 1, "disagree": 0}}, "HSE06-D3(BJ) against r²SCAN+rVV10": {"on_each_member's_sign": {"agree": 2, "disagree": 0}, "on_each_pair's_order": {"agree": 1, "disagree": 0}, "mean_difference": -0.27, "mean_absolute_difference_as_percent_of_the_mean_size": 12.6, "mean_absolute_difference_in_changes_between_members_as_percent_of_their_mean_size": 40.0}, "rev-vdW-DF2 against r²SCAN+rVV10": {"on_each_member's_sign": {"agree": 2, "disagree": 0}, "on_each_pair's_order": {"agree": 1, "disagree": 0}, "mean_difference": 0.405, "mean_absolute_difference_as_percent_of_the_mean_size": 18.9, "mean_absolute_difference_in_changes_between_members_as_percent_of_their_mean_size": 170.0}, "RPBE against r²SCAN+rVV10": {"on_each_member's_sign": {"agree": 2, "disagree": 0}, "on_each_pair's_order": {"agree": 1, "disagree": 0}, "mean_difference": 1.48, "mean_absolute_difference_as_percent_of_the_mean_size": 69.4, "mean_absolute_difference_in_changes_between_members_as_percent_of_their_mean_size": 170.0}}}]}